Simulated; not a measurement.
{"formula": "Si", "crystal": "Si", "space_group": "Fd-3m", "property": "how much a point defect lowers the lattice thermal conductivity", "of": {"defect": "Mo on Si's site", "site": "8a (0.125, 0.125, 0.125)", "charge": 0, "unpaired_electrons": 2, "guest's_distance_from_that_site_in_r²SCAN_Å": 0.0, "masses_amu": {"Mo": 96.0, "Si": 28.1}, "1e20_per_cm3_as_percent_of_the_atoms": 0.2}, "series": ["Defects on Si's site in Si, at a charge of 0, as scatterers of heat", "Mo on Si's site in Si, at each charge, as a scatterer of heat", "Mo on Si's site in different crystals, at a charge of 0, as a scatterer of heat"], "method": {"programs": "VASP 6.6.1 for the forces, phono3py 4.13 for three-phonon scattering and the Boltzmann equation, FourPhonon 1.3 for four-phonon scattering, and our own scripts for the sum over the three lowest branches, isotope scattering (by Tamura's formula), relaxations, force constants and T-matrix", "steps": ["The defect's spin and starting structure were taken from a separate search of ours in VASP, among several structures. By that search's energies in r²SCAN, set against HSE06's band edges, this is its stable charge for Fermi levels from 0 to 1.12 eV above the valence-band top, in a gap of 1.14 eV.", "It was relaxed in r²SCAN in supercells of 64 and 216 sites, and from r²SCAN's structure in HSE06 and in PBEsol in 64, each at that method's own lattice constants, with its spin held. Since one k-point can distort a defect in the small supercell, r²SCAN relaxed it there with 4 symmetric ones, and the force that one alone then leaves was taken out of the other two methods' relaxations. Its distances and stretching constants are given for the large supercell in r²SCAN, and for the small one in the other two. ", "In each of those, force constants were calculated for the guest and its first neighbours, and for any far-moved or spin-bearing atoms and their neighbours, by moves of ±0.02 Å, with symmetry used for equivalent atoms. In r²SCAN's small supercell that was done for the nearest 17 atoms, out to about the second neighbours, and every method takes the outer ones' part from there. HSE06 and PBEsol take the change from the small supercell to the large one from r²SCAN. Further out, to about 11 Å, the change in the force constants comes from the defect's strain and the pure crystal's third-order constants.", "Each phonon's rate of scattering is the T-matrix's, which holds to all orders for one defect in an endless crystal (after Mingo and others, 2010). It's averaged over the defect's orientations, multiplied by the concentration, and added to the phonon's other rates. A rate that is given for a frequency is a weighted mean over the phonons within about 12% of it, each scaled to it as the fourth power (or within about 20% and as the square, for the pure crystal's). So near a sharp resonance it can be far from the rate at that very frequency. Mass and bonds interfere, so their separate parts don't add up to the whole. A resonance here is a frequency at which one scattering channel's phase shift rises through an odd multiple of π/2, where that channel scatters as strongly as it can. It may be sharp or very broad, and is counted only if the shift goes on by at least 0.1π before it falls back. The shifts are found with the crystal's spectrum smoothed over about 0.2% of its highest frequency, so a resonance that needs a sharper feature of that spectrum, such as a flat band's edge, isn't counted. In 200 tests on coarser grids of frequencies and wavevectors, 96% gave the same result within 3%. In the others the lowest resonance moved by up to 60%, or was found on only one grid.", "The pure crystal was relaxed in each method, at 0 K and with no thermal expansion. HSE06's was relaxed in r²SCAN with the hybrid's change in the forces and stress added, as found in a supercell of 64 atoms.", "Its harmonic force constants come from moving each atom by ±0.02 Å, in r²SCAN in a supercell of 216 atoms. HSE06's and PBEsol's are those, plus the method's own difference from r²SCAN in 64 atoms. Each supercell has one k-point, away from Γ, and a cutoff of 420 eV.", "Its third- and fourth-order constants were fitted to the forces in small, randomly shaken supercells, in r²SCAN and in PBEsol. HSE06 has no fit of its own. It takes r²SCAN's, with the third order multiplied by 1.02, the ratio of the two methods' cubic forces in one shaken supercell.", "The conductivity is the lattice's alone, with three-phonon, four-phonon and natural isotope scattering, and is a mean over directions unless one is named. Relaxation times were summed over a mesh of 29,791 wavevectors, except in the three lowest branches, which our own script summed over 6,000 distinct ones that crowd towards Γ. There the three- and four-phonon rates are interpolated, with the three-phonon ones near Γ calculated on meshes two and four times as fine. For longer waves than were calculated, both are taken to fall as the square of the frequency. What the full solution of the Boltzmann equation adds to the relaxation times' result was taken from a mesh of 9,261 wavevectors, and the tunnelling between branches was added."], "known_error": "This method missed our pass mark against measurements at 300 K. For 11 impurities that give few free carriers, r²SCAN's added thermal resistivity is typically off by a factor of 1.6, either way, where the mark was 1.5. The worst three are off by 2.5 to 3, and the conductivity itself typically by 22%. Of 21 pairs of their samples that differ clearly, 15 are in the right order. A twelfth impurity gave no result. The change in the force constants is cut off beyond the nearest atoms, in every method alike. Against r²SCAN's own forces for a frozen sound wave, on ten dopants, that put the bonds' part of the scattering off by about 10% in the middle of the acoustic band, and by a typical factor of 1.5 (2.7 at worst) at the lowest frequencies tested, either way. Against published calculations of 12 defects, r²SCAN's added resistivity is within 40% for nine. For three shallow dopants it's about two to four times smaller than theirs, which we haven't explained."}, "results": {"r²SCAN": {"mean_conductivity_at_300_K_W_per_m_K": {"pure": 159, "1e17 per cm³": 158, "1e18 per cm³": 152, "1e19 per cm³": 126, "1e20 per cm³": 67.6, "1e21 per cm³": 22.0}, "defects_per_cm3_that_lower_it_by": {"a tenth": 3.2e+18, "half": 6.5e+19}, "with_1e20_defects_per_cm3": {"fall_at_300_K_percent": 57, "added_thermal_resistivity_at_300_K_m_K_per_kW": 8.5, "conductivity_at_300_K_with_part_of_the_scattering_W_per_m_K": {"the change of mass alone": 82.2, "the change of the bonds alone": 96.2}, "other_conductivities_W_per_m_K": {"at 200 K": {"pure": 285, "with_defects": 94.5}, "at 400 K": {"pure": 110, "with_defects": 54.3}, "at 600 K": {"pure": 67.1, "with_defects": 39.1}, "with boundaries that limit free paths to 20 nm, at 300 K": {"pure": 17.9, "with_defects": 13.0}, "with boundaries that limit free paths to 100 nm, at 300 K": {"pure": 46.2, "with_defects": 24.2}, "with boundaries that limit free paths to 1000 nm, at 300 K": {"pure": 95.0, "with_defects": 37.1}}, "below_which_half_of_the_heat_is_carried_by_relaxation_times_at_300_K": {"frequency_THz": {"pure": 3.1}, "free_path_nm": {"pure": 370}}, "mean_scattering_rates_of_phonons_at_300_K_per_ns": {"1 THz": {"by_the_defects": 0.32, "by_their_mass_alone": 0.17, "by_their_bonds_alone": 0.12, "in_the_pure_crystal": 0.95}, "1.5 THz": {"by_the_defects": 2.4, "by_their_mass_alone": 1.1, "by_their_bonds_alone": 0.63, "in_the_pure_crystal": 2.5}, "2 THz": {"by_the_defects": 19, "by_their_mass_alone": 5.4, "by_their_bonds_alone": 2.3, "in_the_pure_crystal": 5.5}, "3 THz": {"by_the_defects": 130, "by_their_mass_alone": 150, "by_their_bonds_alone": 26, "in_the_pure_crystal": 14}, "4 THz": {"by_the_defects": 150, "by_their_mass_alone": 94, "by_their_bonds_alone": 180, "in_the_pure_crystal": 41}, "6 THz": {"by_the_defects": 110, "by_their_mass_alone": 52, "by_their_bonds_alone": 97, "in_the_pure_crystal": 53}}}, "lowest_resonance": {"frequency_THz": 2.6}, "the_guest's_neighbours": [{"to": "4 Si", "distance_Å": 2.45, "stretching_constant_eV_per_Å2": 9.1}], "Si's_neighbours_in_the_pure_crystal": [{"to": "4 Si", "distance_Å": 2.36, "stretching_constant_eV_per_Å2": 7.8}], "principal_stiffnesses_against_moving_that_atom_alone_eV_per_Å2": {"Mo": [13.7, 13.7, 13.7], "Si in the pure crystal": [13.8, 13.8, 13.8]}}, "HSE06": {"mean_conductivity_at_300_K_W_per_m_K": {"pure": 167, "1e17 per cm³": 166, "1e18 per cm³": 160, "1e19 per cm³": 131, "1e20 per cm³": 69.6, "1e21 per cm³": 22.5}, "defects_per_cm3_that_lower_it_by": {"a tenth": 3e+18, "half": 6.1e+19}, "with_1e20_defects_per_cm3": {"fall_at_300_K_percent": 58, "added_thermal_resistivity_at_300_K_m_K_per_kW": 8.4, "conductivity_at_300_K_with_part_of_the_scattering_W_per_m_K": {"the change of mass alone": 86.1, "the change of the bonds alone": 98.8}, "other_conductivities_W_per_m_K": {"at 200 K": {"pure": 302, "with_defects": 97.1}, "at 400 K": {"pure": 116, "with_defects": 56.1}, "at 600 K": {"pure": 70.9, "with_defects": 40.7}, "with boundaries that limit free paths to 20 nm, at 300 K": {"pure": 18.1, "with_defects": 13.0}, "with boundaries that limit free paths to 100 nm, at 300 K": {"pure": 46.6, "with_defects": 24.4}, "with boundaries that limit free paths to 1000 nm, at 300 K": {"pure": 97.0, "with_defects": 37.4}}, "below_which_half_of_the_heat_is_carried_by_relaxation_times_at_300_K": {"frequency_THz": {"pure": 3.0}, "free_path_nm": {"pure": 440}}, "mean_scattering_rates_of_phonons_at_300_K_per_ns": {"1 THz": {"by_the_defects": 0.34, "by_their_mass_alone": 0.17, "by_their_bonds_alone": 0.13, "in_the_pure_crystal": 0.88}, "1.5 THz": {"by_the_defects": 2.6, "by_their_mass_alone": 1.1, "by_their_bonds_alone": 0.7, "in_the_pure_crystal": 2.3}, "2 THz": {"by_the_defects": 25, "by_their_mass_alone": 5.3, "by_their_bonds_alone": 2.5, "in_the_pure_crystal": 5.0}, "3 THz": {"by_the_defects": 94, "by_their_mass_alone": 160, "by_their_bonds_alone": 37, "in_the_pure_crystal": 13}, "4 THz": {"by_the_defects": 150, "by_their_mass_alone": 93, "by_their_bonds_alone": 180, "in_the_pure_crystal": 39}, "6 THz": {"by_the_defects": 120, "by_their_mass_alone": 52, "by_their_bonds_alone": 100, "in_the_pure_crystal": 56}}}, "lowest_resonance": {"frequency_THz": 2.5}, "the_guest's_neighbours": [{"to": "4 Si", "distance_Å": 2.44, "stretching_constant_eV_per_Å2": 9.3}], "Si's_neighbours_in_the_pure_crystal": [{"to": "4 Si", "distance_Å": 2.35, "stretching_constant_eV_per_Å2": 8.1}], "principal_stiffnesses_against_moving_that_atom_alone_eV_per_Å2": {"Mo": [13.4, 13.4, 13.4], "Si in the pure crystal": [14.3, 14.3, 14.3]}}, "PBEsol": {"mean_conductivity_at_300_K_W_per_m_K": {"pure": 127, "1e17 per cm³": 127, "1e18 per cm³": 122, "1e19 per cm³": 100, "1e20 per cm³": 55.2, "1e21 per cm³": 18.7}, "defects_per_cm3_that_lower_it_by": {"a tenth": 3e+18, "half": 6.7e+19}, "with_1e20_defects_per_cm3": {"fall_at_300_K_percent": 57, "added_thermal_resistivity_at_300_K_m_K_per_kW": 10, "conductivity_at_300_K_with_part_of_the_scattering_W_per_m_K": {"the change of mass alone": 70.2, "the change of the bonds alone": 74.6}, "other_conductivities_W_per_m_K": {"at 200 K": {"pure": 231, "with_defects": 77.5}, "at 400 K": {"pure": 87.3, "with_defects": 43.8}, "at 600 K": {"pure": 52.9, "with_defects": 31.3}, "with boundaries that limit free paths to 20 nm, at 300 K": {"pure": 15.3, "with_defects": 11.1}, "with boundaries that limit free paths to 100 nm, at 300 K": {"pure": 36.2, "with_defects": 19.9}, "with boundaries that limit free paths to 1000 nm, at 300 K": {"pure": 73.1, "with_defects": 30.0}}, "below_which_half_of_the_heat_is_carried_by_relaxation_times_at_300_K": {"frequency_THz": {"pure": 2.6}, "free_path_nm": {"pure": 540}}, "mean_scattering_rates_of_phonons_at_300_K_per_ns": {"1 THz": {"by_the_defects": 0.52, "by_their_mass_alone": 0.22, "by_their_bonds_alone": 0.22, "in_the_pure_crystal": 1.1}, "1.5 THz": {"by_the_defects": 4.8, "by_their_mass_alone": 1.5, "by_their_bonds_alone": 1.3, "in_the_pure_crystal": 2.8}, "2 THz": {"by_the_defects": 190, "by_their_mass_alone": 8.4, "by_their_bonds_alone": 5.1, "in_the_pure_crystal": 6.3}, "3 THz": {"by_the_defects": 130, "by_their_mass_alone": 160, "by_their_bonds_alone": 210, "in_the_pure_crystal": 21}, "4 THz": {"by_the_defects": 130, "by_their_mass_alone": 54, "by_their_bonds_alone": 130, "in_the_pure_crystal": 66}, "6 THz": {"by_the_defects": 100, "by_their_mass_alone": 43, "by_their_bonds_alone": 97, "in_the_pure_crystal": 84}}}, "lowest_resonance": {"frequency_THz": 2.2}, "the_guest's_neighbours": [{"to": "4 Si", "distance_Å": 2.42, "stretching_constant_eV_per_Å2": 9.3}], "Si's_neighbours_in_the_pure_crystal": [{"to": "4 Si", "distance_Å": 2.35, "stretching_constant_eV_per_Å2": 7.7}], "principal_stiffnesses_against_moving_that_atom_alone_eV_per_Å2": {"Mo": [13.4, 13.4, 13.4], "Si in the pure crystal": [13.1, 13.1, 13.1]}}}, "agreement": "At 300 K, 1e20 of these defects per cm³ lower the mean conductivity by 57% in r²SCAN, 58% in HSE06 and 57% in PBEsol. So the methods roughly agree on the added resistivity, whose largest value is 1.22 times the smallest. Beside that of the Si that it replaces, the guest's mean stiffness is 1% lower in r²SCAN, 6% lower in HSE06 and 2% higher in PBEsol. In every method the changes of mass and of the bonds scatter about equally. The lowest resonance is at 2.6 THz in r²SCAN, 2.5 THz in HSE06 and 2.2 THz in PBEsol.", "structure": {"host": {"cell_in_Å": {"r²SCAN": {"a": 5.44}, "HSE06": {"a": 5.432}, "PBEsol": {"a": 5.436}}, "sites_in_r²SCAN": [["Si", "8a", 0.125, 0.125, 0.125]], "origin_choice": 2, "starting_structure": "a measured one from the Crystallography Open Database"}, "the_guest's_place_in_r²SCAN_as_fractions_of_the_cell": [0.125, 0.125, 0.125], "nearby_atoms_in_r²SCAN_in_Å_from_the_guest_with_x_along_a_and_y_in_the_plane_of_a_and_b": [["Mo", 0.0, 0.0, 0.0], ["Si", 1.41, -1.41, 1.41], ["Si", 1.41, 1.41, -1.41], ["Si", -1.41, 1.41, 1.41], ["Si", -1.41, -1.41, -1.41], ["Si", 0.01, 2.74, 2.74], ["Si", 0.01, -2.74, -2.74], ["Si", -2.74, -2.74, 0.01], ["Si", -2.74, -0.01, 2.74], ["Si", 2.74, 2.74, 0.01], ["Si", 2.74, -0.01, -2.74], ["Si", -0.01, 2.74, -2.74], ["Si", -2.74, 0.01, -2.74], ["Si", -2.74, 2.74, -0.01], ["Si", -0.01, -2.74, 2.74], ["Si", 2.74, -2.74, -0.01], ["Si", 2.74, 0.01, 2.74]]}, "notes": {"on all the methods": ["These values are for this defect alone, spread at random, with no clusters or precipitates. The higher concentrations may be far more than the crystal can dissolve.", "Scattering by the defect's spin, or by its hopping between equivalent distortions, is left out.", "Spin–orbit coupling is left out.", "In r²SCAN, the added resistivity at 1e20 per cm³ changes by 2.5% without the finest mesh of wavevectors, by relaxation times, and by 0.77% if the second neighbours' own force constants come from the strain alone.", "In the small supercell, one k-point leaves a force of up to 0.17 eV/Å in r²SCAN on the structure that was relaxed with several. So the defect feels its periodic images strongly there, and the other methods' differences from r²SCAN are less sure.", "The pure crystal's own force constants and scattering rates were calculated once beforehand, in 83 core-hours, which the runs below leave out."], "on r²SCAN": ["Left free, it lost some of the symmetry of r²SCAN's structure in the small supercell, but gained only 1 meV by that. The single k-point lacks that symmetry too and is the likely cause, so it was relaxed again with the symmetry held, and that is the structure used."]}, "run_times": ["r²SCAN relaxation in VASP, 3 runs (64 to 216 atoms): 429 to 1,742 s each on 32 vCPUs (AMD EPYC, Intel Xeon).", "r²SCAN relaxation in VASP (64 atoms): 157 s on 16 vCPUs (AMD EPYC).", "r²SCAN force constants in VASP (64 atoms): 683 s on 16 vCPUs (Intel Xeon).", "the change in the force constants, and the supercell's stability, 4 runs: 2 s each on 4 vCPUs (AMD EPYC).", "r²SCAN force constants in VASP, 2 runs (216 atoms): 1,931 to 1,956 s each on 32 vCPUs (Intel Xeon).", "the change in the force constants, matched between the supercells, 3 runs: 2 s each on 4 vCPUs (Intel Xeon).", "the T-matrix, and the Boltzmann equation in phono3py, 3 runs: 324 to 381 s each on 16 vCPUs (AMD EPYC, Intel Xeon).", "the scattering's phase shifts, for any resonances, 3 runs: 60 to 89 s each on 16 vCPUs (AMD EPYC).", "HSE06 relaxation in VASP (64 atoms): 362 s on 16 vCPUs (AMD EPYC).", "HSE06 single point, with the orbitals' phases, in VASP (64 atoms): 318 s on 16 vCPUs (Intel Xeon).", "HSE06 force constants in VASP, 2 runs (64 atoms): 887 to 1,193 s each on 16 vCPUs (AMD EPYC, Intel Xeon).", "PBEsol relaxation in VASP (64 atoms): 83 s on 16 vCPUs (Intel Xeon).", "PBEsol force constants in VASP (64 atoms): 312 s on 16 vCPUs (AMD EPYC)."]}